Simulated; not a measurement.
{"formula": "SrCaP2", "space_group": "P-62m", "property": "electric field gradients and quadrupole couplings", "method": {"name": "r²SCAN+rVV10", "program": "dft", "known_error": "In our tests on 74 crystals, 83 quadrupole couplings of various elements lay typically 10% from the measured ones, and within 25% four times in five, though small ones can be far off."}, "notes": ["The gradients are for atoms at rest. Vzz is the tensor's principal value of largest size. A coupling is the size of eQVzz/h, for the isotope's tabulated quadrupole moment Q (Stone, IAEA, INDC(NDS)-0833, 2021). A site's number counts its element's sites in the structure's order."], "caution": "The crystal's structure or ground state is in some doubt; see the notes after the results.", "structure": {"cell": {"a": 7.794, "c": 5.924}, "sites": [["Sr", "3f", 0.3618, 0, 0], ["Ca", "3g", 0.6927, 0, 0.5], ["P", "2e", 0, 0, 0.194], ["P", "4h", "1/3", "2/3", 0.3093]], "relaxed_in": "r²SCAN+rVV10", "starting_structure": "a calculated one, made by putting other elements into a structure from the Materials Project or the Crystallography Open Database and relaxing it with the learned potential PET-OMat"}, "values": {"sites": {"Sr": {"Vzz_1e21_V_per_m2": -2.9, "asymmetry": 0.35, "isotope": "87Sr", "quadrupole_coupling_size_MHz": 21.4, "highest_NQR_line_MHz": 3.53}, "Ca": {"Vzz_1e21_V_per_m2": -1.21, "asymmetry": 0.09, "Vzz_axis": "along c", "isotope": "43Ca", "quadrupole_coupling_size_MHz": 1.19, "highest_NQR_line_MHz": 0.255}, "P1": {"Vzz_1e21_V_per_m2": 12.2, "asymmetry": 0.0}, "P2": {"Vzz_1e21_V_per_m2": 11.5, "asymmetry": 0.0}}}, "ground_state": {"method": "r²SCAN+rVV10", "program": "dft", "energy_above_hull_meV_per_atom": 0, "magnetic_order": "none"}, "notes_on_the_results": {"notes": ["The remaining notes are on the crystal's structure and ground state.", "At its size, the gap in r²SCAN+rVV10 is typically 20 to 40% too narrow, by our tests, and can be under half the real one."]}, "run_times": {"this_property": ["r²SCAN+rVV10 single point with electric field gradients (12 atoms, 175 k-points): 30 s on 4 vCPUs (AMD EPYC)."]}}